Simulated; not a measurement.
{"formula": "FeCoRh4Ga2", "space_group": "P4/mmm", "property": "magnetocrystalline anisotropy and orbital moments", "method": {"name": "r²SCAN with spin–orbit coupling, in the projected form, by second variation, summed by tetrahedra", "program": "dft", "known_error": "On 20 ferromagnetic metals in our tests, given their measured structures and orders, it had the measured easy direction for 16 and the anisotropy constant within a factor of two for 10, but another order can reverse its sign. r²SCAN has no unique form for spins that can tilt. On 60 random magnets with small cells, in the DFT code but with smearing, older PAW data and coarser k-meshes, the spin–orbit part in its multicollinear form, which we trust less, differed from the projected form's by a median of 21%, and had the other sign for 6. In the projected form, second variation came within 10% of self-consistent runs for 56 of the 58 of those that had both."}, "notes": ["The anisotropy field is 2K/M, the magnetic hardness is √(K/μ₀M²), and the bound on the energy product is for a coercivity as large as that field.", "The anisotropy is for 0 K, and includes the dipolar energy. We haven't tested the orbital moments against measurements.", "An element's sites are numbered as they come in the structure.", "The remaining notes are on the crystal's structure and ground state.", "r²SCAN can give a metal moments that are too large, or that the real one lacks, and can choose the wrong order."], "values": {"anisotropy_constant_MJ_per_m3": 0.1, "anisotropy_energy_meV_per_magnetic_atom": 0.033, "easy_axis": "c", "direction_is_clear_of_the_k_point_error": true, "anisotropy_field_T": 0.32, "magnetic_hardness_parameter": 0.45, "bound_on_the_energy_product_kJ_per_m3": 118, "spin_magnetisation_T": 0.78, "orbital_moments_μB": {"spins along c": {"Fe": 0.061, "Co": 0.103, "Rh": 0.021}, "spins along a": {"Fe": 0.059, "Co": 0.102, "Rh": 0.021}}}, "structure": {"cell": {"a": 4.216, "c": 5.958}, "sites": [["Fe", "1a", 0, 0, 0], ["Co", "1d", 0.5, 0.5, 0.5], ["Rh", "4i", 0, 0.5, 0.2486], ["Ga", "1b", 0, 0, 0.5], ["Ga", "1c", 0.5, 0.5, 0]], "relaxed_in": "r²SCAN", "starting_structure": "a calculated one from the Open Quantum Materials Database"}, "ground_state": {"method": "r²SCAN", "program": "dft", "energy_above_hull_meV_per_atom": 0, "magnetic_order": "ferromagnetic"}, "notes_on_the_results": {"notes": ["Spin–orbit coupling is added to the collinear state by second variation. In r²SCAN the spin moments within atomic spheres are Fe 3.40, Co 2.06, Rh 0.51, Ga1 −0.03 μB. The magnetic atoms are taken to be those of Fe and Co.", "The easy axis is c. Spins at right angles to it, along a, cost 0.0331 meV per magnetic atom more, so K = 0.100 MJ/m³, to within about 0.033 from the k-points and how they are summed.", "In meV per magnetic atom, the energy along a less that along c is made of +0.0132 from spin–orbit coupling in second variation with smearing, +0.0215 from removing the smearing and −0.0016 from the dipolar fields between the atoms (without a sample's shape). Half the change in each element's spin–orbit energy is Fe +0.0258, Co −0.0102, Rh +0.0036, Ga −0.0036. That splits what two elements cause together equally between them, and would add up to the first part if second order were exact. The shares leave out what removing the smearing adds, so they are at best a rough guide to which element causes the anisotropy.", "Orbital moments are means over a site's atoms, projected on orthogonalised (Löwdin) atomic orbitals, in second variation, and positive where parallel to the atom's spin.", "The dipolar part is summed over the spin density of the run without spin–orbit coupling. It leaves out each atom's field on itself, taking an atom to be all the points that lie nearest to it.", "In its projected form, r²SCAN sees the spin density only along the direction that is being tested, so a tilt of the spins away from that direction has no exchange field.", "The finest k-mesh has 4,536 points. The directions' energies are summed on it by tetrahedra, which have no smearing but converge more slowly with the k-mesh. The density, the spin and orbital moments and the elements' shares have a Gaussian smearing of 0.1 eV. The PAW data and the cutoff, of 561 eV, are the defaults of the DFT code."]}, "run_times": {"this_property": ["r²SCAN single point (8 atoms, 567 k-points, spin-polarised): 28 s on 4 vCPUs (Intel Xeon).", "NumPy and SciPy, dipolar sum over the spin density: 5 s on 4 vCPUs (Intel Xeon).", "r²SCAN single point with force-theorem magnetic anisotropy, continued from the converged state (8 atoms, 567 k-points, 4,536-point k-mesh for the non-self-consistent bands, spin-polarised): 4.8 min on 4 vCPUs (Intel Xeon).", "Together these used 21 vCPU-minutes."]}}